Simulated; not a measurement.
{"formula": "FeSe", "space_group": "P4/nmm", "property": "sound speeds, the Debye temperature, and rough estimates of the thermal conductivity", "method": {"name": "Christoffel's equation for sound, starting from the crystal as relaxed in r²SCAN+rVV10", "program": "dft", "run_in": "r²SCAN+rVV10", "by_quantity": ["Debye temperature, longitudinal speed of sound, transverse speed of sound: r²SCAN+rVV10, from the elastic constants"], "in_general": "The elastic constants, from strained cells in the ground state's own method, give the speeds and the Debye temperature. Cahill's model gives the conductivity of a glass, and Slack's formula a rough one for the crystal, with no scattering calculated and the anharmonicity guessed from Poisson's ratio. In our test on 51 measured crystals, with r²SCAN's elastic constants, Slack's was typically off by a factor of 2.6, either way. The ground state's own program gives the stresses. Our own scripts fit the elastic constants to them, and apply the published formulas."}, "structure": {"origin_choice": 2, "cell": {"a": 3.91, "c": 5.496}, "sites": [["Fe", "2a", 0.75, 0.25, 0], ["Se", "2c", 0.25, 0.25, 0.2609]], "relaxed_in": "r²SCAN+rVV10", "starting_structure": "a measured one from the Crystallography Open Database"}, "values": {"longitudinal_sound_speed_of_a_polycrystal_in_km/s": 3.19, "shear_sound_speed_of_a_polycrystal_in_km/s": 1.9, "Debye_mean_of_the_sound_speeds_in_km/s": 2.01, "highest_sound_speed_in_any_direction_in_km/s": 4.19, "lowest_sound_speed_in_any_direction_in_km/s": 1.59, "acoustic_impedance_of_a_polycrystal_in_MRayl": 17.0, "Debye_temperature_from_the_elastic_constants_in_K": 216, "least_lattice_thermal_conductivity_at_300_K_by_Cahill's_model_in_W/(m_K)": 0.49, "lattice_thermal_conductivity_at_300_K_by_Slack's_formula_in_W/(m_K)": 4.2}, "notes_on_the_results": {"notes": ["Sound, from the elastic constants by the DFT code's r²SCAN+rVV10: in a polycrystal 3.19 km/s lengthwise and 1.90 in shear, from a bulk modulus of 28.5 GPa, a shear modulus of 19.2 GPa and a density of 5.33 g/cm³. Its acoustic impedance is 17.0 MRayl.", "The three waves' speeds in km/s are 3.69, 2.81 and 1.59 along a; 2.32, 1.59 and 1.59 along c. Over all directions they range from 1.59 to 4.19.", "Debye temperature: 216 K, from a mean speed of 2.01 km/s, which is over the single crystal's directions and weights the slowest waves most.", "Cahill's model gives 0.49 W/(m K) at 300 K for the conductivity that its lattice would have as a glass, which is roughly the least that it could have.", "Slack's formula gives 4.2 W/(m K) at 300 K, for 4 atoms in the primitive cell and a Grüneisen parameter of 1.39, which is only guessed from Poisson's ratio, 0.23. No scattering of phonons was calculated."]}, "run_times": {"this_calculation": ["r²SCAN+rVV10 relaxation in a fixed cell for the elastic constants, 7 runs (8 atoms, 320 k-points, spin-polarised): from 6 s (1 step) to 48 s (4 steps) on 16 vCPUs, summing to 3.3 min."]}}